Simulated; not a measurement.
{"formula": "RhPd2Al3", "space_group": "P4/mmm", "property": "optical response and colour of a metal", "method": {"name": "r²SCAN", "program": "dft", "known_error": "In our tests on 21 metals, its reflectance near 633 nm missed the measured one by 4 percentage points in the median, but by 19 to 28 in copper, TiN and AuAl₂, and in an earlier test by 38 in VN."}, "notes": ["The spectrum is that of independent particles, without local fields or spin–orbit coupling. The free electrons' damping isn't calculated, but taken as 0.1 eV. The transitions between bands are smeared by 0.1 eV, and their lifetimes, which would smooth peaks and dips, are left out.", "A reflectance is a flat surface's at normal incidence, and the colour is that of its mirror reflection in daylight. They and ε are means over polarisations. The film is free-standing and has that mean ε, and the sunlight is AM1.5G. The sphere is far smaller than the wavelength, and a value for a range is a mean over photon energy. The dip is the lowest clear local minimum from 390 to 750 nm, and its place is only rough.", "The lowest plasmon is taken as the first energy at which ε₁ rises through zero with an ε₂ under 2, or under 5 if that zero is sharp. The strongest peak of energy loss can lie far higher. Over 8 eV ε₁ often grazes zero, so the plasmon can be many eV wide, and another zero could have counted. Its energy hasn't been tested against measurement."], "structure": {"cell": {"a": 2.975, "c": 9.405}, "sites": [["Rh", "1a", 0, 0, 0], ["Pd", "2g", 0, 0, 0.3283], ["Al", "1d", 0.5, 0.5, 0.5], ["Al", "2h", 0.5, 0.5, 0.1606]], "relaxed_in": "r²SCAN", "starting_structure": "a calculated one from the Alexandria database"}, "values": {"unscreened_plasma_energy_of_free_electrons_eV": 6.26, "polarisation_of_plasmon_and_onset": "none, as they are those of the mean ε", "lowest_plasmon_eV": 18.98, "interband_onset_eV": null, "reflectance_percent": {"450 nm": 26, "550 nm": 47, "633 nm": 62, "650 nm": 64}, "permittivity_at_633_nm": {"ε1": -6.5, "ε2": 6.1}, "dip_in_reflectance": {"wavelength_nm": 450, "reflectance_percent": 26}, "interband_ε2": {"0.5 eV": 44, "0.75 eV": 47, "1 eV": 26, "1.25 eV": 11, "1.5 eV": 6.7, "2 eV": 5.5, "3 eV": 6.7, "5 eV": 5.3}, "plasmonic_quality_−ε1/ε2_at_633_nm": 1.1, "colour_CIELAB": {"L*": 75, "a*": 5, "b*": 26, "C*": 26}, "sunlight_absorbed_by_an_opaque_piece_percent": 34, "daylight_through_a_10_nm_film_percent": 55, "width_of_hyperbolic_range_eV": 0.0, "absorption_of_a_small_sphere_in_water_um2_per_um3": {"400 to 700 nm": 29, "700 to 1350 nm": 5.1}, "mean_interband_ε2_from_800_to_2500_nm": 26}, "ground_state": {"method": "r²SCAN", "program": "dft", "energy_above_hull_meV_per_atom": 37, "magnetic_order": "none"}, "notes_on_the_results": {"notes": ["The free electrons' plasma energy is 6.26 eV (6.3 across c and 6.2 along c). The mean ε₁ first rises through zero at 2.53 eV, but with an ε₂ of 5.1 that is too damped to count as a plasmon. The lowest zero that is sharp, or has little loss, is the plasmon at 18.98 eV.", "Up to 8 eV, the mean ε₂ of the transitions between bands has local peaks of 10 at 3.6 eV and 7.1 at 6.2 eV. It is already over 1 at 0.3 eV, the lowest energy that is looked at, so no onset is given. A clear window, in which it stays under 1 just above the plasmon, is looked for only where the plasmon lies under 5 eV.", "At 633 nm, by axis, ε is −4.2 + 6.5i across c and −11 + 5.3i along c. Depending on the polarisation, it reflects 53% across c and 79% along c, a contrast of 26 points.", "Between 0.5 and 5 eV, a small sphere of it in water absorbs with its most prominent peak at 2.44 eV, where its cross-section for each volume is 41 μm² per μm³ and ε is −3.5 + 4.3i for the polarisation that absorbs most. By 5 eV that cross-section has risen further, to 56. The sphere's plasmon needs ε₁ near −3.5 and a small ε₂.", "From 3.94 eV to 4.79 eV, ε₁ is negative for one polarisation and positive for another, and that is the widest of several such stretches. But to count as hyperbolic it has to be larger in size than ε₂ in both, and no such range is 0.05 eV wide. Within that stretch it comes nearest at 4.65 eV, where ε is 0.59 + 6.2i across c and −0.54 + 5.7i along c."]}, "run_times": {"this_property": ["r²SCAN single point with independent-particle optics (6 atoms, 726 k-points, 363-point k-mesh for the optics, 74 bands, k·p interpolation between the k-points): 33 s on 4 vCPUs (AMD EPYC)."]}}